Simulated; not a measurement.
{"formula": "CdAl4As4Se", "space_group": "R3m", "property": "surface energy and band edges", "of": {"face": "(0 1 -1 2)", "terminations": ["Al, with Se at 0.33 Å beneath it as cut", "As, with Cd at 0.36 Å, As at 0.71 Å and Al at 1.05 Å beneath it as cut"]}, "method": {"name": "r²SCAN on a slab", "program": "dft"}, "notes": ["The cut breaks 5.8 Al–As (2.46 to 2.47 Å) and 2.9 Cd–Se (2.65 Å) bonds per nm², for the two new faces together.", "The slab's two sides differ, so its energy and stress are their means, and any pair of numbers is in the order of the terminations.", "The slab is bare and stoichiometric. A learned potential (PET-OMat) chose its cut.", "The remaining notes are on the crystal's structure and ground state.", "The gap in r²SCAN is typically 20 to 30% too narrow, by our tests."], "caution": "Some of these results are doubtful; see the notes after them.", "structure": {"cell": {"a": 4.05, "c": 50.354}, "sites": [["Cd", "3a", 0, 0, 0], ["Al", "3a", 0, 0, 0.1964], ["Al", "3a", 0, 0, 0.4], ["Al", "3a", 0, 0, 0.5944], ["Al", "3a", 0, 0, 0.7982], ["As", "3a", 0, 0, 0.0512], ["As", "3a", 0, 0, 0.2455], ["As", "3a", 0, 0, 0.4491], ["As", "3a", 0, 0, 0.8473], ["Se", "3a", 0, 0, 0.642]], "relaxed_in": "r²SCAN", "starting_structure": "a calculated one, made by putting other elements into a structure from the Materials Project or the Crystallography Open Database and relaxing it with the learned potential PET-OMat", "slab": {"atoms": 50, "thickness_A": 17.4, "surface_cell": {"a": 4.05, "b": 16.95, "gamma": 90.0}}}, "values": {"mean_surface_energy_J_per_m2": null, "ionisation_energy_eV": null, "electron_affinity_eV": null}, "ground_state": {"method": "r²SCAN", "program": "dft", "energy_above_hull_meV_per_atom": 11, "magnetic_order": "none"}, "notes_on_the_results": {"notes": ["As cut, the slab has an electric field inside, from a polar cut or from charge that passes between its sides, and it wasn't relaxed. Another termination of this face needn't have one. Such a field tilts a slab's levels, and makes its energy depend on its thickness. So its figures are unreliable, and none is given as a value."], "on_the_method": {"known_error": "None applies, since it gives no value."}}, "run_times": {"this_property": ["The learned potential PET-OMat, first guess at the structure, which DFT may not use (10 atoms): 8 s on 4 vCPUs (Intel Xeon).", "The learned potential PET-OMat, screening and relaxations of candidate slabs, 5 runs (at most 128 atoms): from 35 s (1 face) to 7.0 min (14 faces) on 16 vCPUs, summing to 11 min.", "r²SCAN relaxation in a fixed cell, 4 runs (cell with vacuum): from 28 s (60 atoms, 3 k-points, 4 steps) to 98 s (80 atoms, 6 k-points, 5 steps) on 16 vCPUs (AMD EPYC), summing to 3.9 min.", "r²SCAN single point, 23 runs: from 22 s (50 atoms, 4 k-points, cell with vacuum) to 12 min (100 atoms, 28 k-points, cell with vacuum) on 16 vCPUs, summing to 47 min.", "r²SCAN single point, 9 runs: from 15 s (10 atoms, 72 k-points) to 50 s (60 atoms, 2 k-points, cell with vacuum) on 4 vCPUs (AMD EPYC), summing to 4.1 min.", "r²SCAN single point with band energies, 2 runs (cell with vacuum): 2.6 min (90 atoms, 6 k-points, bands at 17 k-points) and 2.8 min (80 atoms, 7 k-points, bands at 15 k-points) on 16 vCPUs (AMD EPYC).", "r²SCAN single point with band energies, 2 runs (10 atoms, bands at 1 k-point): 7 s (49 k-points) and 7 s (25 k-points) on 4 vCPUs (AMD EPYC).", "HSE06 single point with band energies (10 atoms, 49 k-points, bands at 1 k-point): 20 s on 16 vCPUs (AMD EPYC).", "HSE06 single point, 2 runs (cell with vacuum): 1.9 min (60 atoms, 2 k-points) and 3.0 min (50 atoms, 4 k-points) on 16 vCPUs (AMD EPYC).", "Together these used 20 vCPU-hours.", "These runs were for 8 cuts of its faces together."]}}